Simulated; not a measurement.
{"material": "amorphous Zn₅₈Ga₂₄Si₁₈ oxide", "nominal_atomic_percent": {"Ga": 10.43, "O": 56.52, "Si": 7.83, "Zn": 25.22}, "how_its_cells_were_made": "The learned potential PET-MAD-S 1.6 cooled 6 melts of about 100 atoms (starting temperature 2800 to 3900 K) at 62 to 85 K/ps, with its pressure corrected to DFT's, to 45% of their starting temperature, and then to 300 K in a few ps. VASP, in r²SCAN+rVV10 without spin, then relaxed each glass's atoms and volume at 0 K. Springs kept the hot anions from pairing. So fast a quench leaves more disorder than a real glass has, and the composition may really crystallise or unmix.", "cell": "Number 6 of 6. One cell's values scatter about the glass's.", "atoms_in_the_cell": {"Ga": 10, "O": 56, "Si": 8, "Zn": 25}, "structure": {"method": "A learned potential's quench, last relaxed in r²SCAN+rVV10 by our DFT code.", "cubic_cell_side_angstrom": 10.795, "positions_angstrom": {"Ga": [[4.41, 0.75, 3.48], [1.61, 4.73, 4.71], [7.92, 1.51, 8.84], [8.8, 10.74, 3.95], [2.38, 2.85, 7.44], [7.72, 2.61, 5.76], [9.37, 6.41, 8.37], [10.3, 6.93, 3.4], [7.55, 4.54, 10.27], [7.8, 10.18, 0.6]], "O": [[3.05, 8.87, 6.44], [5.01, 6.37, 6.48], [6.21, 3.68, 5.72], [3.04, 6.11, 8.29], [10.77, 5.32, 4.2], [4.03, 5.92, 0.03], [7.72, 1.49, 4.23], [0.61, 2.36, 10.62], [10.4, 5.2, 7.53], [8.48, 7.11, 3.2], [3.9, 2.54, 3.36], [10.4, 0.54, 4.58], [9.04, 8.04, 7.63], [5.24, 0.45, 1.89], [6.04, 3.36, 10.23], [6.43, 9.02, 0.04], [1.13, 10.12, 10.32], [10.15, 6.82, 9.97], [7.58, 5.72, 8.69], [8.07, 6.12, 5.73], [5.0, 7.61, 9.05], [9.24, 9.44, 10.63], [7.02, 1.54, 7.19], [3.81, 10.45, 9.92], [7.84, 9.51, 5.01], [2.65, 3.51, 9.29], [9.29, 4.77, 0.63], [3.8, 4.04, 6.91], [8.1, 10.03, 2.4], [1.04, 4.95, 0.15], [1.52, 3.22, 5.72], [5.48, 5.56, 3.45], [0.04, 6.95, 1.6], [2.56, 6.08, 5.64], [0.7, 9.67, 2.39], [1.25, 2.54, 2.76], [9.43, 0.52, 8.53], [8.68, 3.09, 9.51], [2.96, 3.3, 0.95], [6.91, 5.95, 0.48], [9.35, 3.03, 6.35], [7.0, 0.71, 10.27], [10.67, 8.03, 4.85], [5.06, 0.63, 5.17], [2.77, 10.63, 3.52], [3.58, 1.47, 7.38], [8.95, 1.91, 1.97], [3.02, 9.24, 1.27], [8.34, 3.91, 3.9], [5.63, 9.82, 7.48], [2.67, 4.77, 3.2], [2.53, 8.01, 9.92], [2.49, 7.93, 3.55], [5.37, 8.01, 2.66], [6.5, 2.97, 2.34], [0.73, 2.03, 7.83]], "Si": [[2.25, 9.3, 2.73], [1.74, 3.52, 10.63], [3.6, 5.63, 6.84], [3.64, 6.89, 9.58], [10.49, 5.85, 0.41], [2.63, 9.55, 10.45], [2.65, 3.27, 2.58], [7.94, 2.64, 2.99]], "Zn": [[6.69, 7.27, 9.94], [4.0, 6.78, 3.76], [10.73, 8.84, 0.77], [5.95, 1.9, 0.77], [0.09, 1.88, 5.86], [9.64, 4.91, 5.7], [5.07, 2.33, 6.61], [5.45, 6.26, 1.58], [4.72, 8.18, 7.16], [7.45, 5.66, 3.87], [0.82, 0.77, 3.1], [1.66, 8.06, 5.48], [9.74, 2.88, 0.6], [9.29, 9.47, 8.73], [5.37, 3.71, 3.86], [5.03, 9.41, 1.38], [5.58, 10.12, 9.35], [4.34, 4.1, 10.16], [0.43, 0.82, 9.32], [6.63, 10.57, 6.07], [7.16, 8.49, 3.21], [6.69, 5.46, 6.87], [8.89, 7.96, 5.71], [3.68, 10.61, 6.56], [10.14, 3.41, 8.17]]}}, "density": {"method": "The volume that VASP's r²SCAN+rVV10 gave after the learned potential's quench.", "known_error": "It was 4% from the measured density (root mean square) in 45 oxide glasses and dense films.", "g_per_cm3": 4.56}, "thermal_conductivity": {"method": "Calculated by the harmonic theory of Allen and Feldman, in r²SCAN+rVV10 without spin, by our plane-wave PAW DFT code. That relaxed the cell's atoms again at its volume, to 0.003 eV/Å, and found its force constants by perturbation theory, at 500 eV and Γ. They were interpolated to 4×4×4 wavevectors, with the long-ranged forces of the Born charges. A mode's diffusivity sums its couplings to the others by the heat flux, and we gave that sum's delta function a Gaussian's standard deviation of 1.1 meV, which is four spacings of the lower half of the modes. The modes have Bose–Einstein statistics, and the structure is frozen at every temperature. Anharmonicity, the long free paths of sound waves, any electrons' heat and a film's interfaces are left out.", "known_error": "It usually reads low, and it failed its check on films. For about 55 bulk oxide glasses at room temperature, it gave a median 0.8 of the measured value, and 0.65 to 1.1 for eight in ten. About a quarter of those were measured as diffusivities, which we multiplied by our own heat capacities. For 19 oxide and nitride films the median was 0.8 too, but that range was 0.5 to 1.6, and it predicted the changes between one laboratory's films no better than assuming none. In–Zn and In–Ga–Zn oxides read 0.45 to 0.75, and no oxide of Hf or Zr could be checked. Other temperatures are nearly unchecked, and the cold values can be much lower still, as Si₃N₄'s was at 100 K.", "at_300_k_w_per_m_k": 0.686, "along_x_y_and_z_at_300_k_w_per_m_k": [0.679, 0.707, 0.673], "by_temperature_w_per_m_k": {"100 K": 0.427, "150 K": 0.537, "200 K": 0.607, "250 K": 0.653, "300 K": 0.686, "400 K": 0.727, "500 K": 0.75, "600 K": 0.764}}, "dielectric_response": {"method": "Perturbation theory in r²SCAN+rVV10 by our DFT code, on a shifted 2×2×2 mesh, with the ions' part from the harmonic modes at Γ. One soft mode can dominate that part in a cell.", "known_error": "These weren't themselves checked against measurements. In 356 oxide cells both constants were a median 2% above those of a method in VASP, whose static constant erred by about 25% against measured oxides. That one was 1.6 to 1.8 times too high for five of nine films with much La or Zr, and only 0.4 to 0.6 of the four highest measured constants, those of Nb₂O₅, SrTa₂O₆, LaLuO₃ and a bismuth borate.", "electronic_dielectric_constant": 3.34, "static_dielectric_constant": 10.6, "mean_born_charges_e": {"Ga": 2.81, "O": -1.87, "Si": 3.17, "Zn": 2.04}}, "run_times": ["r²SCAN+rVV10 relaxation, perturbation theory with a field and Allen–Feldman sums in our DFT code (99 atoms): 599 s on 16 vCPUs (AMD EPYC)."]}